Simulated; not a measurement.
{"film": "amorphous In–Ga–Zn oxide (In:Ga:Zn = 1:2:1)", "defect": "a doubly ionised oxygen vacancy", "series": "Oxygen vacancies in whole cells of amorphous In–Ga–Zn oxides, from film to film", "method": "Plane-wave PAW DFT in our DFT code, at the one k-point (¼, ¼, ¼) and at the film's own fixed lattice. r²SCAN found the structures, with the middle of a smooth cutoff at 330 eV in the searches and then at 540 eV. HSE06, DD-PBE0 and HISS are single points at those structures, at 510 eV. DD-PBE0 has 1/ε∞ = 0.287 of exact exchange, by the film's calculated ε∞, and HISS is a double range-separated hybrid. An even number of electrons was relaxed without spin, and then tested for a lower magnetic state in r²SCAN, but not in the hybrids. \"HSE06, relaxed\" has each structure converged again in HSE06. The search alone was at the k-point (½, ½, ½). A site is named by the metals about its O in the perfect film. A vacancy's site is the O's place that is left over when all O are matched to those by the least movement. The vacancy was relaxed at every O, and again with each near O halfway into it. Further starts came from a learned potential, which relaxed nine hard shakes at every O, and annealed the 16 lowest sites for 16 ps at up to 900 K. The neutral vacancy was relaxed at every O and about the lowest ionised forms, with metals drawn together, but had no anneal of its own, which may raise the level. A neutral form counts only if it keeps its electrons, though one that gives them to the conduction band may lie lower. A minimum or a hop wasn't kept if its atoms that move over 0.5 Å (16 or more, for a neutral form) form a chain across the cell, and so join their own images. A glass can relax for good when it's disturbed. So at low or limiting minima the defect was undone and the film relaxed, and any gain of over 0.05 eV was added back there, and at each minimum that is nearer to that film than to the first. That test can miss a gain, so a low site may still owe some of its depth to one. It can also find a gain that a form hadn't taken, which puts that form too high. A vacancy's O was put back in its own place and in other holes, 24 of them for the lowest sites. A minimum's chain across the cell was counted from the first film. But once the search had ended, up to two refused minima of charge +2 were tested further, if they lay over 0.05 eV under the lowest and had no chain as counted from a film that had relaxed for good. Each was kept if it stayed that low after more tests for a gain, and also after allowing for its change against plain vacancies in a cell four times as large. A gain that those tests found was also added back at any kept minimum that is nearer to its film than to every earlier one. The table's energies are r²SCAN single points at 540 eV on the search's structures. An O's lowest minimum may also be one that the search for hops came upon, and the low sites were searched hardest. The cell's lowest were relaxed again at 540 eV. A linear fit of ours, of the hybrids' energies to interatomic distances, then picked any further minima of charge +2 that a hybrid might put under the lowest, and up to three of those were converged too. One was passed over if it lay in another relaxed film, or if its own or a neighbour's undoing showed a gain in r²SCAN, or by that fit one of over half its depth in a hybrid. No value is the fit's. A formation energy has the Fermi level at the same method's conduction edge, with the atoms at rest, counts O from ½O₂ and H from ½H₂, and has Kumagai and Oba's correction for a charge's images, as the mean over the cell's converged structures at that charge. The level is the Fermi level at which the lowest forms that were found at the two charges tie, wherever they lie in the cell. It's counted from that edge, so one in the gap is negative. Lengths, charges and harmonic wavenumbers are r²SCAN's. In, Ga and Zn count as bonded to O within 2.65, 2.35 and 2.5 Å, and to H within 2.45, 2.2 and 2.25. A bond to O is broken or made if it passes that by 0.15 Å on both sides.", "film's_making": "The film is modelled by 8 cubic, periodic and stoichiometric cells of 171 atoms, with no surface and no hydrogen of their own. A learned potential cooled each from a melt, at 10 K/ps from 1,900 to 700 K, at no pressure. r²SCAN relaxed the cells to zero pressure, though a cube keeps a shear stress of about 1 GPa, and aged them: it put a vacancy (neutral, and +2) or a proton at each O, or a hydride beside each metal atom, relaxed, undid that and relaxed again, and kept any form that was over 0.04 eV lower with no O–O or metal–metal bond. A wider search can still find lower ones. A sputtered or ALD film isn't made so, and its structure may differ.", "known_errors": "In six cells of different compositions, r²SCAN's search for the ionised vacancy went on with more starts at every O, about 65% more hops and a longer anneal at 1,000 K, which lowered the lowest site in two, by 0.05 and 0.15 eV (2 and 10% of the long-range barrier). None of those cells was of lowered density. A minimum that is nearer to several relaxed films than to the first takes the greatest of their gains, which may be too much. At the search's own sites every method takes r²SCAN's gain, which the lowest has in about a third of the cells. Some of a site's depth in a hybrid may be a gain of the film's that r²SCAN lacks. The remaining tests were of defects at single sites in such films. Forms in five compositions were relaxed again in cells eight times as large, in r²SCAN at the lower cutoff and with no new search. Some bare vacancies then gave their electrons to the band, and fell by 0.4 to 1.5 eV (30% of r²SCAN's gap or more), so the small cell can hold forms that a film wouldn't. They were all three neutral ones whose filled level lay within 0.3 eV of the conduction edge, three of 13 from there to 0.7, and seven of nine at +1 within 0.6, but none of 13 deeper forms. With electrons kept at the defect, 39 levels moved by 0.05 eV (root mean square; 4% of that gap), and 81 formation energies by 0.06, but 20 others, in which more than five atoms move over 0.5 Å, by 0.18 (15%). At the same structures, 16 r²SCAN levels differed in VASP by 0.04 eV, and 40 formation energies by 0.07 (root mean squares; 3 and 5% of the gap). From each method's conduction edge, 29 levels lay on average 0.57 eV higher in r²SCAN than in the RPA with G₀W₀'s edge, and 0.40 higher in HSE06 (19 and 14% of G₀W₀'s gap). DD-PBE0's and HISS's differed from the RPA's by 2 and 5% of it (root mean squares), though their gaps are 17% wider.", "lab_check": "We found no measured thermodynamic level or formation energy of this defect in an amorphous film, so those and their trends with composition are unchecked. In crystalline ZnO, each method makes the vacancy deep, with no stable +1 charge, as is observed. Its filled level's depth there was 32% (1.0 eV) less than its absorption peak's energy in HSE06, which misses our bar of 0.8 eV, and 9 to 11% less in DD-PBE0 and HISS. With no bar set, 53 neutral vacancies' filled levels in amorphous InGaZnO₄ were compared with the mean optical depths of states in two sorts of transistor, which were put down to vacancies only by comparison with DFT. On average HSE06's were 17 and 31% too shallow, DD-PBE0's 36 and 13% too deep, and HISS's within 15%. HSE06's gap of amorphous InGaZnO₄ is 21% under measured ones, and DD-PBE0's and HISS's are 8 to 9% over.", "cell": {"name": "cell 3", "atoms": "In18 Ga36 Zn18 O99", "side_Å": 12.83, "film's_density_g/cm³": 5.66, "defects_per_cm³": "5e+20"}, "table_in_r²SCAN": {"columns": "the O that was taken out and its metals; after a plain relaxation, the O whose place is vacant, the furthest move of an atom in Å and the energy; and the energy of the lowest minimum that was found with the first O's place vacant. Energies are in eV, over the table's lowest.", "rows": ["72 In3Zn 72 1.0 1.61 1.61", "73 Ga3 107 2.7 0.73 1.69", "74 GaZn2 74 0.9 1.01 1.01", "75 Ga3 75 0.8 1.53 1.53", "76 In2GaZn 76 1.0 1.49 1.49", "77 Ga2Zn 170 2.2 0.63 2.07", "78 Zn4 78 1.0 2.26 1.07", "79 Ga2Zn 115 1.8 0.76 2.51", "80 InGa2Zn 80 1.3 1.98 1.85", "81 In2Ga2 81 1.1 1.19 0.87", "82 In2Ga 82 0.9 1.40 0.76", "83 In2Ga 83 0.8 1.97 0.87", "84 InGa2Zn 84 1.1 0.74 0.46", "85 Ga3 85 1.1 2.56 2.50", "86 InGa2 86 0.9 2.15 2.03", "87 InGaZn2 87 1.2 1.90 0.96", "88 InGa3 88 1.0 0.15 0.12", "89 Ga3Zn 89 1.2 2.11 2.11", "90 Ga3Zn 90 0.7 2.90 2.90", "91 Zn3 91 1.2 1.02 1.02", "92 Ga3 92 1.1 2.02 1.99", "93 Ga2Zn 93 0.8 3.08 3.08", "94 InGa2 94 1.1 1.44 1.36", "95 InGa2 95 1.2 1.75 1.54", "96 In2GaZn 96 1.6 2.54 1.75", "97 In2Ga 97 0.5 2.39 2.26", "98 InGaZn2 98 1.2 1.72 1.47", "99 Ga3 99 1.1 2.41 1.72", "100 InGa2 100 0.8 2.16 1.84", "101 InGaZn 101 0.8 2.59 2.30", "102 InGa2 102 0.8 1.85 1.40", "103 InGa2Zn 164 2.8 0.68 none", "104 InGa2 104 0.7 0.18 0.00", "105 GaZn3 105 0.9 3.32 3.03", "106 InGa2Zn 106 0.7 2.10 2.10", "107 In2Ga 107 0.8 0.73 0.73", "108 In2Ga2 108 1.2 1.55 1.55", "109 InGa2 109 1.0 3.20 2.62", "110 In2Ga 110 0.8 1.84 1.84", "111 Ga2Zn 111 0.9 1.85 1.81", "112 GaZn2 112 0.8 1.97 1.95", "113 InGa2 113 1.2 1.92 1.61", "114 In2GaZn 114 1.1 1.02 1.02", "115 InGaZn2 115 0.8 0.58 0.23", "116 In2Zn2 116 0.5 1.85 1.85", "117 InGaZn 117 1.3 2.54 2.50", "118 InGaZn 118 1.1 1.51 1.51", "119 Ga3 119 1.1 2.97 2.97", "120 InGaZn 120 1.4 0.38 0.38", "121 In4 73 1.6 1.72 1.68", "122 Ga3 122 0.7 2.13 1.53", "123 In3Ga 139 2.9 1.19 none", "124 Ga2Zn 124 1.0 1.08 1.00", "125 Ga2Zn 125 1.1 2.91 2.91", "126 InGa2 126 1.1 1.59 1.59", "127 In2Ga 127 1.8 1.30 0.46", "128 InGa2 128 0.8 2.02 1.55", "129 Ga2Zn 129 1.0 2.08 1.77", "130 In3Zn 130 0.8 2.24 1.22", "131 InGaZn2 131 1.0 1.40 1.06", "132 InGa2 132 1.1 1.86 1.39", "133 InGa2 115 1.9 1.30 1.57", "134 InGa2 134 1.4 1.50 1.50", "135 InGa3 135 0.5 3.02 3.02", "136 InGa2 136 0.9 3.27 2.64", "137 In2Ga 137 1.0 1.57 1.57", "138 InGa3 138 0.9 1.45 1.45", "139 In2Ga 139 0.7 1.19 1.02", "140 InGa2Zn 140 0.6 2.25 2.25", "141 In3Zn 141 0.8 2.06 1.83", "142 InGaZn 142 1.0 1.38 1.21", "143 InGa2 143 1.0 2.04 2.04", "144 InGaZn2 144 0.7 1.61 1.61", "145 InGa2 145 1.1 2.25 2.25", "146 InGaZn 152 2.5 1.38 2.84", "147 GaZn2 147 1.1 1.00 0.78", "148 InGaZn 148 0.8 1.75 1.54", "149 Ga2Zn 149 1.5 2.81 2.74", "150 InGa2Zn 150 0.8 1.25 1.25", "151 In2Zn2 151 0.9 1.50 1.50", "152 In2GaZn 152 1.0 0.80 0.25", "153 InGa2 153 1.1 1.82 1.44", "154 Ga3 154 0.9 2.47 2.47", "155 InGaZn 155 1.0 1.49 1.17", "156 In2GaZn 156 0.7 2.51 2.51", "157 Ga2Zn2 157 0.6 2.88 2.88", "158 Ga3 158 0.7 3.47 3.47", "159 Ga2Zn 159 0.6 2.69 2.69", "160 In2Zn2 160 0.5 2.44 2.33", "161 Ga2Zn 161 1.2 2.51 2.51", "162 InGaZn 162 1.0 0.45 0.33", "163 InGaZn 88 1.9 0.63 0.23", "164 In2Ga 164 0.6 0.68 0.34", "165 InZn3 165 0.6 2.31 1.99", "166 In2Ga2 164 2.2 0.68 0.95", "167 InGaZn2 167 0.9 1.33 1.33", "168 Ga2Zn 164 2.5 0.88 2.61", "169 InGa2Zn 82 2.2 1.13 1.79", "170 InGa2 152 1.6 0.80 0.63"], "after_a_plain_relaxation": {"mean_eV": 1.74, "standard_deviation_eV": 0.76, "mean_by_metals_eV": {"In2Ga2": "1.14 at 3 sites", "GaZn2": "1.33 at 3 sites", "InGaZn": "1.41 at 10 sites", "InGaZn2": "1.42 at 6 sites", "InGa2Zn": "1.45 at 7 sites", "In2Ga": "1.45 at 9 sites", "InGa3": "1.54 at 3 sites", "In2GaZn": "1.67 at 5 sites", "InGa2": "1.84 at 18 sites", "In2Zn2": "1.93 at 3 sites", "Ga2Zn": "1.94 at 11 sites", "In3Zn": "1.97 at 3 sites", "Ga3": "2.25 at 9 sites"}}}, "cell's_gap_eV": {"r²SCAN": 1.67, "HSE06": 2.81, "DD-PBE0": 3.88, "HISS": 3.77, "HSE06, relaxed": 2.84}, "lowest_at_charge_+2": [{"site": "O 104 (InGa2)", "its_metals_in_the_perfect_film_(and_how_many_O_each_has)": "Ga at 1.80 Å (4 O), Ga at 1.94 Å (6 O), In at 2.11 Å (6 O)", "film's_change": {"furthest_move": "O by 1.89 Å", "move_over_0.5_Å": "6 O, 2 Ga and 1 Zn", "bonds_broken": "3 In–O, 5 Ga–O and 3 Zn–O", "bonds_made": "1 In–O, 5 Ga–O and 2 Zn–O"}, "atoms_within_3.5_Å_xyz": "Ga 0.73 1.62 -1.20; O 1.79 1.23 0.51; Ga -1.71 -0.54 -1.68; O -1.99 -1.48 -0.10; In 0.82 0.49 2.31; O 1.74 0.20 -1.88; O -0.21 -1.30 2.25; O -0.71 0.91 -2.51; O -0.56 2.70 -0.42; O -1.08 1.55 2.19; O -2.88 0.83 -0.68; Ga 0.60 -2.68 1.40; Zn -2.93 -0.21 1.07; O 2.10 -2.29 0.45; O -0.54 -1.79 -2.55; Ga -0.56 3.13 1.36", "formation_energy_eV": {"r²SCAN": 2.34, "HSE06": 2.52, "DD-PBE0": 3.46, "HISS": 3.53, "HSE06, relaxed": 2.58}, "notes": ["Here or in a minimum beside it the film itself has relaxed for good, for which 0.75 eV, from the search, was added to every method's energy."]}, {"site": "O 104 (InGa2)", "its_metals_in_the_perfect_film_(and_how_many_O_each_has)": "Ga at 1.80 Å (4 O), Ga at 1.94 Å (6 O), In at 2.11 Å (6 O)", "film's_change": {"furthest_move": "O by 1.54 Å", "move_over_0.5_Å": "7 O, 2 Ga and 1 Zn", "bonds_broken": "2 In–O, 5 Ga–O and 3 Zn–O", "bonds_made": "1 In–O, 6 Ga–O and 1 Zn–O"}, "atoms_within_3.5_Å_xyz": "Ga 0.74 1.62 -1.21; O 1.80 1.26 0.51; Ga -1.69 -0.54 -1.68; O -1.98 -1.47 -0.10; In 0.84 0.50 2.30; O 1.76 0.20 -1.86; O -0.19 -1.28 2.22; O -0.68 0.89 -2.52; O -0.56 2.70 -0.44; O -1.06 1.56 2.18; O -2.87 0.84 -0.70; Ga 0.60 -2.68 1.38; Zn -2.93 -0.19 1.06; O -0.49 -1.82 -2.53; O 2.09 -2.33 0.39; Ga -0.55 3.15 1.34", "formation_energy_eV": {"r²SCAN": 2.37, "HSE06": 2.58, "DD-PBE0": 3.53, "HISS": 3.63, "HSE06, relaxed": 2.64}, "notes": ["Here or in a minimum beside it the film itself has relaxed for good, for which 0.75 eV, from the search, was added to every method's energy."]}], "lowest_at_charge_0,_from_219_starts": [{"site": "O 88 (InGa3)", "trapped_electrons": {"of_the_highest_filled_level": "In with 4 O has 21% (and gains 0.65 e), Ga with 3 O has 17% (and gains 0.48 e)", "closest_of_those_metals": "In–Ga at 2.59 Å, against 3.23 in the perfect film"}, "film's_change": {"furthest_move": "In by 0.36 Å"}, "atoms_within_3.5_Å_xyz": "Ga 0.68 -1.46 -0.65; In -0.93 -0.80 1.28; O 1.69 -0.09 -1.51; Ga 1.82 1.40 -0.45; O -1.45 0.10 -1.89; O 0.29 2.44 -0.43; Ga -1.22 1.81 -1.28; O 2.29 0.89 1.24; O -1.00 0.90 2.66; O -2.38 1.89 0.16; O 1.59 -2.65 0.42; O -2.96 -1.14 0.43; O 0.21 -2.20 -2.35; O 0.79 -1.14 2.97; Zn -1.32 2.52 1.68; Ga -3.09 -0.61 -1.29", "formation_energy_eV": {"r²SCAN": 2.75, "HSE06": 2.59, "DD-PBE0": 2.66, "HISS": 2.99, "HSE06, relaxed": 2.58}}, {"site": "O 148 (InGaZn)", "trapped_electrons": {"of_the_highest_filled_level": "In with 4 O has 25% (and gains 0.84 e), Zn with 3 O has 16% (and gains 0.30 e)", "closest_of_those_metals": "In–Zn at 2.55 Å, against 3.15 in the perfect film"}, "film's_change": {"furthest_move": "Ga by 0.70 Å", "move_over_0.5_Å": "1 Ga", "bonds_made": "1 Ga–O"}, "atoms_within_3.5_Å_xyz": "In 1.52 -0.34 -0.06; Zn -0.05 0.96 -1.59; Ga -0.88 0.87 2.27; O 0.04 -0.65 2.69; O -1.60 2.13 -0.92; O -0.26 2.48 1.67; O 1.72 -2.21 1.10; O -2.75 -0.36 -1.26; O 2.68 0.70 1.37; O -2.57 0.67 1.64; Ga -3.05 1.07 -0.10; O 1.33 2.29 -1.93; Ga 0.45 -2.44 2.38; O -0.68 0.39 -3.38", "formation_energy_eV": {"r²SCAN": 2.86, "HSE06": 2.71, "DD-PBE0": 2.79, "HISS": 3.15, "HSE06, relaxed": 2.71}}], "level_(+2/0)_from_the_conduction_edge_eV": {"r²SCAN": 0.21, "HSE06": 0.03, "DD-PBE0": -0.4, "HISS": -0.27, "HSE06, relaxed": 0.0}, "methods_agree_on_its_sign": false, "notes": ["The defect was undone at 56 minima of charge +2, and gains of up to 0.75 eV were added back at 95 of all 633."], "run_times": ["rough r²SCAN relaxations of a search, in our DFT code, 127 runs (170 atoms): 275 to 2,115 s each on 4 vCPUs (AMD EPYC, Intel Xeon).", "relaxations with a learned potential, and not DFT, 2 runs (170 atoms): 68 to 73 s each on one shared H100.", "anneals by molecular dynamics, and relaxations with a learned potential, and not DFT, 2 runs (170 atoms): 421 to 424 s each on one shared H100.", "r²SCAN single points at the search's sites, with the search for lower states, in our DFT code, 7 runs (170 atoms): 50 to 103 s each on one H100.", "r²SCAN relaxation and single point, in our DFT code, 9 runs (170 atoms): 175 to 563 s each on 8 vCPUs (AMD EPYC, Intel Xeon).", "single points in HSE06, DD-PBE0, HISS, with the search for lower states, in our DFT code, 21 runs (170 atoms): 40 to 76 s each on one H100.", "HSE06 relaxation and single point, in our DFT code, 9 runs (170 atoms): 21 to 36 s each on one H100.", "r²SCAN relaxation and single point, in our DFT code (171 atoms): 15 s on one H200.", "single points in HSE06, DD-PBE0, HISS, with the search for lower states, in our DFT code (171 atoms): 42 s on one H200.", "HSE06 relaxation and single point, in our DFT code (171 atoms): 29 s on one H200.", "rough r²SCAN relaxations of a search, in our DFT code (171 atoms): 50 s on 8 vCPUs (AMD EPYC).", "single points in r²SCAN, HSE06, DD-PBE0, HISS, with the search for lower states, in our DFT code (171 atoms): 118 s on one H200.", "single points in HSE06, with the search for lower states, in our DFT code (171 atoms): 37 s on one H200.", "the whole cell's rough r²SCAN force constants, by finite differences, in our DFT code, 19 runs (170 atoms): 127 to 150 s each on one H100.", "r²SCAN saddle search and single point, in our DFT code, 12 runs (170 atoms): 184 to 618 s each on 8 vCPUs (AMD EPYC, Intel Xeon).", "HSE06 saddle search and single point, in our DFT code, 12 runs (170 atoms): 28 to 42 s each on one H100.", "the molecule O₂ in each method, in our DFT code (2 atoms): 88 s on one H200."]}